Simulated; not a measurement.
{"formula": "Na2MnGeO4", "space_group": "Pc", "property": "surface energy and band edges", "of": {"face": "(0 1 1)", "terminations": ["half a plane of Na, with O at 0.34 Å beneath it as cut", "half a plane of Na, with Na at 0.74 Å and O at 0.89 Å beneath it as cut"]}, "method": {"name": "r²SCAN+U (U = 1.7 eV on Mn) on a slab, with HSE06 for the band edges that are marked so", "program": "dft", "known_error": "Magnets with a gap are untested, and on ten faces of other crystals ionisation energies were on average 0.8 eV too low in r²SCAN and 0.4 eV off in HSE06, and up to 1.7 and 1.1 too low. No slab in those tests had a U."}, "notes": ["The slab was started in the crystal's magnetic order, and no other was tried at the face.", "The band edges are the crystal's own, and leave out the face's states in the gap, which either side may hold.", "The moments are sizes, for each element's outermost atoms, however deep those lie. Each is within a sphere whose radius is about 0.4 of its atom's shortest bond, so a change in that bond at the face changes the value by that alone.", "The cut leaves half of one plane on each side, and a face that ends in a whole plane can have very different values.", "The cut breaks 10.1 Na–O (2.28 to 2.34 Å) and 4.0 Mn–O (2.05 to 2.06 Å) bonds per nm², for the two new faces together.", "The slab's two sides differ, so its energy and stress are their means, and any pair of numbers is in the order of the terminations.", "With a U, the d or f electrons at a face may have several states, and no other was sought.", "The slab is bare and stoichiometric. A learned potential (PET-OMat) chose its cut and starting positions, from which r²SCAN+U relaxed it, with its middle held. A reconstruction may have been missed.", "The remaining notes are on the crystal's structure and ground state.", "In our tests on oxides of divalent Mn or Ni, the gap in r²SCAN with a U was mostly too narrow, by up to 1.8 eV.", "r²SCAN+U can choose the wrong magnetic order, or give one to a crystal that really has none."], "caution": "Some of these results are doubtful; see the notes after them.", "structure": {"cell": {"a": 5.41, "b": 5.768, "c": 8.92, "beta": 127.16}, "sites": [["Na", "2a", 0, 0.1676, 0], ["Na", "2a", 0.2529, 0.3226, 0.7555], ["Mn", "2a", 0.7383, 0.32, 0.2478], ["Ge", "2a", 0.4872, 0.1813, 0.5021], ["O", "2a", 0.1435, 0.1995, 0.4823], ["O", "2a", 0.4131, 0.3004, 0.2967], ["O", "2a", 0.5941, 0.1125, 0.0217], ["O", "2a", 0.7799, 0.336, 0.7054]], "relaxed_in": "r²SCAN+U (U = 1.7 eV on Mn)", "starting_structure": "a calculated one from the Open Quantum Materials Database", "slab": {"atoms": 160, "thickness_A": 22.4, "surface_cell": {"a": 9.15, "b": 10.82, "gamma": 90.1}}}, "values": {"mean_surface_energy_J_per_m2": 0.78, "ionisation_energy_eV": [5.11, 4.14], "electron_affinity_eV": [2.7, 1.74], "ionisation_energy_hse06_eV": [5.69, 4.79], "electron_affinity_hse06_eV": [2.32, 1.42], "filled_surface_states_above_valence_top_eV": 0.31, "mean_tensile_surface_stress_averaged_over_directions_N_per_m": 0.2, "outer_atoms_move_out_from_slab_middle_A": [{"Na": -0.04}, {"Na": -1.04}], "moment_within_spheres_of_topmost_atoms_μB": [{"Mn": 3.89}, {"Mn": 3.99}], "their_moment_within_spheres_in_the_crystal_μB": [{"Mn": 4.04}, {"Mn": 4.04}]}, "ground_state": {"method": "r²SCAN+U", "program": "dft", "energy_above_hull_meV_per_atom": 0, "magnetic_order": "antiferromagnetic"}, "notes_on_the_results": {"notes": ["Relaxing moves Na atoms by up to 1.6 Å, so the values are of a face that has rearranged, and may no longer end as it was cut.", "Another cut of this face, which the learned potential puts about as low or lower, wasn't calculated to the end or failed a check."]}, "run_times": {"this_property": ["The learned potential PET-OMat, first guess at the structure, which DFT may not use (32 atoms): 11 s on 4 vCPUs (AMD EPYC).", "The learned potential PET-OMat, screening and relaxations of candidate slabs, 5 runs: from 2.1 min (at most 96 atoms, 1 face) to 7.8 min (at most 200 atoms, 5 faces) on 16 vCPUs, summing to 22 min.", "r²SCAN+U relaxation in a fixed cell, 4 runs (4 k-points, spin-polarised, cell with vacuum, 5 steps): from 33 s (64 atoms) to 4.2 min (160 atoms) on 16 vCPUs (AMD EPYC), summing to 8.1 min.", "r²SCAN+U single point, 22 runs (spin-polarised): from 26 s (32 atoms, 36 k-points) to 18 min (96 atoms, 36 k-points, cell with vacuum) on 16 vCPUs (AMD EPYC), summing to 1.9 h.", "r²SCAN+U single point, 2 runs (160 atoms, spin-polarised, cell with vacuum): 20 min (30 k-points) and 21 min (35 k-points) on 32 vCPUs (AMD EPYC).", "r²SCAN+U single point with band energies, 3 runs (spin-polarised): from 15 s (32 atoms, 16 k-points, bands at 1 k-point) to 13 min (160 atoms, 6 k-points, bands at 14 k-points, cell with vacuum) on 16 vCPUs (AMD EPYC), summing to 18 min.", "HSE06 single point, 3 runs (spin-polarised): from 47 s (32 atoms, 16 k-points) to 7.9 min (96 atoms, 4 k-points, cell with vacuum) on 16 vCPUs (AMD EPYC), summing to 11 min.", "Together these used 68 vCPU-hours.", "These runs were for 7 cuts of its faces together."]}}